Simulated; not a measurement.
{"material": "Tl(0001) on GaN(11−20) (wurtzite structure)", "family": "metal films on covalent crystals", "design": {"metal": "Tl(0001)", "substrate": "GaN(11-20)"}, "interface": "Tl(0001) on GaN(11−20) (wurtzite structure)", "metal_structure": "hcp", "model": "A clean film on a clean face, at 0 K. It is strained to a common cell with at least six of its atoms to a layer, and never to a smaller one or a multiple of that, even where the two lattices match, so it usually meets the face at many different sites. The work of adhesion is the work to part them, or twice the metal's surface energy if that is less. The contact angle follows from it by the Young–Dupré equation.", "method": "r²SCAN+rVV10 with PAW at 450 eV, in the DFT code. The learned potential PET-MAD searched for the face's reconstruction and the film's placing, and DFT relaxed the lowest that it found, with the ceramic's lower half held and the film's outer layers rigid. There is no dipole correction. Each material's crystal and surface energy, and an insulator's band edges, were calculated once beforehand, and aren't among this design's timed runs.", "check_against_measurements": {"summary": "This method failed its check. The work of adhesion was compared with published wetting, mostly read at second hand. Nearly all is of liquid drops, whose works were divided by 0.78, the median ratio of the liquids' measured tensions to the calculated surface energies. On 27 pairs, changes were 0.65 J/m² off, where 0.45 was allowed and predicting none gives 0.61, and the values were 0.7 J/m² too high on average, perhaps because the measured faces were oxidised. Changes of metal on one crystal were 0.44 off, against 0.70, and changes of crystal 0.92, against 0.36. The angle was not scored, and the height and the barrier are unchecked. Only six of the listed crystals were compared, and no film of Sb, Bi or a compound.", "properties": {}}, "known_limit": "The work to part is the strained film's, while the metal's surface energy is the unstrained one. The contact angle, the cap on the work of adhesion and any interface energy therefore mix the two, and may be biased where the strain changes the film's area by over 5%, as it does in this cell. The size of that bias wasn't calculated.", "work_of_adhesion_J_per_m2": 0.85, "work_to_part_J_per_m2": 0.85, "work_to_part_before_sides_relax_J_per_m2": 1.11, "work_to_part_by_PET_MAD_J_per_m2": 0.61, "given_back_as_sides_relax_J_per_m2": {"film": 0.07, "ceramic": 0.18}, "contact_angle_degrees": 35, "metal_surface_energy_J_per_m2": 0.47, "ceramic_surface_energy_mean_of_both_faces_J_per_m2": 2.18, "first_layer_above_highest_ceramic_atom_angstrom": 2.47, "first_layer_to_nearest_ceramic_atom": {"Tl–Ga": {"least_angstrom": 2.84, "mean_angstrom": 3.13, "film_atoms": 15, "film_atoms_near_the_least": 10, "near_means_within_angstrom": 0.35}, "Tl–N": {"least_angstrom": 2.5, "mean_angstrom": 2.9, "film_atoms": 15, "film_atoms_near_the_least": 10, "near_means_within_angstrom": 0.35}}, "in_the_top_angstrom_of_a_cell_of_the_bare_face": "2 N and 2 Ga", "area_angstrom2": 142.3, "film_principal_strains": [-0.033, -0.0695], "angle_as_laid_between_film_shortest_in_plane_bond_and_face_shortest_repeat_degrees": 19.5, "k_mesh": [2, 2, 1], "electron_barrier_with_HSE06_edges_eV": 1.12, "ceramic_HSE06_gap_on_its_mesh_eV": 3.25, "barrier_range_over_the_middle_atoms_eV": 0.13, "barrier_definition": "The bulk's HSE06 conduction edge, lined up on the electrostatic potential at the slab's middle atoms, less the slab's r²SCAN+rVV10 Fermi level. The range is the span of those atoms' line-ups. That span is between single sites of a thin, relaxed slab, and isn't the mean's error. In 173 test designs the innermost atoms alone moved the mean by at most about 0.25 eV.", "bulk_HSE06_and_r2SCAN_edges_seconds_on_16_CPUs": 12, "structure_relaxed_by_PET_MAD": {"cell_angstrom": [[-5.501, -10.345, 0.0], [11.003, -5.173, 0.0], [0.0, 0.0, 30.511]], "elements": ["Ga", "Ga", "Ga", "Ga", "Ga", "Ga", "Ga", "Ga", "Ga", "Ga", "N", "N", "N", "N", "N", "N", "N", "N", "N", "N", "Ga", "Ga", "Ga", "Ga", "Ga", "N", "N", "N", "N", "N", "Ga", "Ga", "Ga", "Ga", "Ga", "N", "N", "N", "N", "N", "Ga", "Ga", "Ga", "Ga", "Ga", "Ga", "Ga", "Ga", "Ga", "Ga", "N", "N", "N", "N", "N", "N", "N", "N", "N", "N", "Ga", "Ga", "Ga", "Ga", "Ga", "Ga", "Ga", "Ga", "Ga", "Ga", "N", "N", "N", "N", "N", "N", "N", "N", "N", "N", "Ga", "Ga", "Ga", "Ga", "Ga", "Ga", "Ga", "Ga", "Ga", "Ga", "N", "N", "N", "N", "N", "N", "N", "N", "N", "N", "Ga", "Ga", "Ga", "Ga", "Ga", "N", "N", "N", "N", "N", "Ga", "Ga", "Ga", "Ga", "Ga", "N", "N", "N", "N", "N", "Tl", "Tl", "Tl", "Tl", "Tl", "Tl", "Tl", "Tl", "Tl", "Tl", "Tl", "Tl", "Tl", "Tl", "Tl", "Tl", "Tl", "Tl", "Tl", "Tl", "Tl", "Tl", "Tl", "Tl", "Tl", "Tl", "Tl", "Tl", "Tl", "Tl", "Tl", "Tl", "Tl", "Tl", "Tl", "Tl", "Tl", "Tl", "Tl", "Tl", "Tl", "Tl", "Tl", "Tl", "Tl", "Tl", "Tl", "Tl", "Tl", "Tl", "Tl", "Tl", "Tl", "Tl", "Tl", "Tl", "Tl", "Tl", "Tl", "Tl"], "positions_angstrom": [[2.011, -5.296, 5.707], [7.513, -10.469, 5.707], [-3.49, -10.469, 5.707], [7.513, -5.296, 5.707], [2.011, -10.469, 5.707], [3.49, -7.882, 5.707], [-2.012, -7.882, 5.707], [3.49, -2.71, 5.707], [8.991, -7.882, 5.707], [3.49, -13.055, 5.707], [1.822, -7.106, 5.5], [-3.68, -7.106, 5.5], [1.822, -1.934, 5.5], [7.323, -7.106, 5.5], [1.822, -12.279, 5.5], [3.679, -9.693, 5.5], [-1.822, -9.693, 5.5], [3.679, -4.52, 5.5], [-1.822, -4.52, 5.5], [9.18, -4.52, 5.5], [0.906, -7.758, 7.051], [6.407, -12.931, 7.051], [0.906, -2.586, 7.051], [6.407, -7.758, 7.051], [0.906, -12.931, 7.051], [0.911, -9.704, 7.08], [-4.59, -9.704, 7.08], [0.911, -4.531, 7.08], [6.413, -9.704, 7.08], [6.413, -4.531, 7.08], [4.595, -5.172, 7.051], [-0.906, -5.172, 7.051], [-0.906, -10.345, 7.051], [10.097, -5.172, 7.051], [4.595, -10.345, 7.051], [4.59, -7.117, 7.08], [-0.912, -7.117, 7.08], [-0.912, -12.29, 7.08], [-0.912, -1.944, 7.08], [4.59, -12.29, 7.08], [1.834, -5.181, 8.689], [7.335, -10.354, 8.689], [-3.668, -10.354, 8.689], [7.335, -5.181, 8.689], [1.834, -10.354, 8.689], [3.668, -7.767, 8.689], [-1.834, -7.767, 8.689], [3.668, -2.595, 8.689], [9.169, -7.767, 8.689], [3.668, -12.94, 8.689], [1.834, -7.13, 8.689], [-3.668, -7.13, 8.689], [1.834, -1.957, 8.689], [7.335, -7.13, 8.689], [1.834, -12.303, 8.689], [3.668, -9.716, 8.689], [-1.834, -9.716, 8.689], [3.668, -4.544, 8.689], [-1.834, -4.544, 8.689], [9.169, -4.544, 8.689], [4.576, -5.187, 10.267], [-0.914, -5.179, 10.263], [-0.913, -10.354, 10.262], [10.087, -5.182, 10.266], [4.581, -10.35, 10.275], [0.918, -7.764, 10.273], [6.413, -12.942, 10.246], [0.915, -2.6, 10.261], [6.412, -7.765, 10.25], [0.916, -12.941, 10.272], [4.57, -7.139, 10.297], [-0.921, -7.133, 10.286], [-0.92, -12.305, 10.281], [-0.92, -1.959, 10.289], [4.578, -12.305, 10.288], [0.922, -9.718, 10.284], [-4.577, -9.719, 10.291], [0.924, -4.552, 10.294], [6.416, -9.715, 10.277], [6.414, -4.546, 10.282], [1.818, -5.186, 11.922], [7.332, -10.339, 11.873], [-3.656, -10.361, 11.892], [7.333, -5.162, 11.882], [1.838, -10.355, 11.879], [3.644, -7.778, 11.908], [-1.824, -7.768, 11.892], [3.672, -2.602, 11.876], [9.174, -7.753, 11.908], [3.653, -12.927, 11.89], [1.823, -7.133, 11.915], [-3.645, -7.112, 11.864], [1.848, -1.955, 11.883], [7.35, -7.108, 11.868], [1.824, -12.305, 11.913], [3.668, -9.726, 11.909], [-1.834, -9.713, 11.899], [3.646, -4.544, 11.898], [-1.85, -4.527, 11.874], [9.161, -4.528, 11.887], [0.828, -7.825, 13.413], [6.3, -13.011, 13.243], [0.817, -2.665, 13.334], [6.289, -7.831, 13.266], [0.852, -13.003, 13.444], [0.909, -9.709, 13.448], [-4.581, -9.684, 13.445], [0.881, -4.526, 13.475], [6.417, -9.688, 13.436], [6.397, -4.544, 13.452], [4.663, -5.27, 13.343], [-0.862, -5.231, 13.357], [-0.818, -10.431, 13.353], [10.164, -5.229, 13.366], [4.649, -10.404, 13.446], [4.568, -7.131, 13.473], [-0.924, -7.113, 13.456], [-0.915, -12.299, 13.442], [-0.9, -1.921, 13.472], [4.6, -12.296, 13.459], [8.629, -17.981, 15.414], [9.456, -20.917, 16.467], [12.672, -21.336, 15.546], [4.61, -17.3, 16.243], [6.991, -23.171, 16.369], [10.085, -24.09, 15.992], [13.542, -25.007, 15.456], [6.14, -20.152, 16.207], [4.753, -25.743, 16.583], [7.756, -26.209, 15.352], [11.561, -27.261, 16.66], [3.712, -22.842, 15.83], [11.68, -18.41, 16.629], [9.31, -29.163, 15.599], [1.545, -25.469, 15.899], [6.876, -16.911, 19.2], [7.956, -19.964, 19.34], [11.335, -20.677, 19.338], [14.517, -21.357, 19.386], [5.735, -22.387, 19.301], [9.095, -23.029, 19.301], [12.406, -23.772, 18.407], [4.609, -19.271, 19.386], [3.522, -24.752, 19.433], [6.931, -25.473, 19.057], [10.2, -26.068, 19.445], [2.462, -21.636, 19.403], [4.648, -27.885, 19.407], [8.093, -28.533, 19.265], [11.273, -29.36, 19.214], [8.314, -17.953, 22.253], [9.414, -21.056, 22.253], [12.715, -21.746, 22.253], [5.013, -17.263, 22.253], [7.214, -23.47, 22.253], [10.514, -24.16, 22.253], [13.815, -24.85, 22.253], [6.113, -20.367, 22.253], [5.013, -25.884, 22.253], [8.314, -26.574, 22.253], [11.615, -27.264, 22.253], [3.913, -22.781, 22.253], [11.615, -18.642, 22.253], [9.414, -29.678, 22.253], [1.712, -25.195, 22.253], [6.847, -16.688, 25.011], [7.947, -19.792, 25.011], [11.248, -20.482, 25.011], [14.549, -21.171, 25.011], [5.746, -22.206, 25.011], [9.047, -22.896, 25.011], [12.348, -23.585, 25.011], [4.646, -19.102, 25.011], [3.546, -24.62, 25.011], [6.847, -25.31, 25.011], [10.148, -25.999, 25.011], [2.446, -21.516, 25.011], [4.646, -27.724, 25.011], [7.947, -28.413, 25.011], [11.248, -29.103, 25.011]]}, "structure_relaxed_by_DFT": {"cell_angstrom": [[-5.501, -10.345, 0.0], [11.003, -5.173, 0.0], [0.0, 0.0, 30.511]], "elements": ["Ga", "Ga", "Ga", "Ga", "Ga", "Ga", "Ga", "Ga", "Ga", "Ga", "N", "N", "N", "N", "N", "N", "N", "N", "N", "N", "Ga", "Ga", "Ga", "Ga", "Ga", "N", "N", "N", "N", "N", "Ga", "Ga", "Ga", "Ga", "Ga", "N", "N", "N", "N", "N", "Ga", "Ga", "Ga", "Ga", "Ga", "Ga", "Ga", "Ga", "Ga", "Ga", "N", "N", "N", "N", "N", "N", "N", "N", "N", "N", "Ga", "Ga", "Ga", "Ga", "Ga", "Ga", "Ga", "Ga", "Ga", "Ga", "N", "N", "N", "N", "N", "N", "N", "N", "N", "N", "Ga", "Ga", "Ga", "Ga", "Ga", "Ga", "Ga", "Ga", "Ga", "Ga", "N", "N", "N", "N", "N", "N", "N", "N", "N", "N", "Ga", "Ga", "Ga", "Ga", "Ga", "N", "N", "N", "N", "N", "Ga", "Ga", "Ga", "Ga", "Ga", "N", "N", "N", "N", "N", "Tl", "Tl", "Tl", "Tl", "Tl", "Tl", "Tl", "Tl", "Tl", "Tl", "Tl", "Tl", "Tl", "Tl", "Tl", "Tl", "Tl", "Tl", "Tl", "Tl", "Tl", "Tl", "Tl", "Tl", "Tl", "Tl", "Tl", "Tl", "Tl", "Tl", "Tl", "Tl", "Tl", "Tl", "Tl", "Tl", "Tl", "Tl", "Tl", "Tl", "Tl", "Tl", "Tl", "Tl", "Tl", "Tl", "Tl", "Tl", "Tl", "Tl", "Tl", "Tl", "Tl", "Tl", "Tl", "Tl", "Tl", "Tl", "Tl", "Tl"], "positions_angstrom": [[2.011, -5.296, 5.707], [7.513, -10.469, 5.707], [-3.49, -10.469, 5.707], [7.513, -5.296, 5.707], [2.011, -10.469, 5.707], [3.49, -7.882, 5.707], [-2.012, -7.882, 5.707], [3.49, -2.71, 5.707], [8.991, -7.882, 5.707], [3.49, -13.055, 5.707], [1.822, -7.106, 5.5], [-3.68, -7.106, 5.5], [1.822, -1.934, 5.5], [7.323, -7.106, 5.5], [1.822, -12.279, 5.5], [3.679, -9.693, 5.5], [-1.822, -9.693, 5.5], [3.679, -4.52, 5.5], [-1.822, -4.52, 5.5], [9.18, -4.52, 5.5], [0.906, -7.758, 7.051], [6.407, -12.931, 7.051], [0.906, -2.586, 7.051], [6.407, -7.758, 7.051], [0.906, -12.931, 7.051], [0.911, -9.704, 7.08], [-4.59, -9.704, 7.08], [0.911, -4.531, 7.08], [6.413, -9.704, 7.08], [6.413, -4.531, 7.08], [4.595, -5.172, 7.051], [-0.906, -5.172, 7.051], [-0.906, -10.345, 7.051], [10.097, -5.172, 7.051], [4.595, -10.345, 7.051], [4.59, -7.117, 7.08], [-0.912, -7.117, 7.08], [-0.912, -12.29, 7.08], [-0.912, -1.944, 7.08], [4.59, -12.29, 7.08], [1.834, -5.181, 8.689], [7.335, -10.354, 8.689], [-3.668, -10.354, 8.689], [7.335, -5.181, 8.689], [1.834, -10.354, 8.689], [3.668, -7.767, 8.689], [-1.834, -7.767, 8.689], [3.668, -2.595, 8.689], [9.169, -7.767, 8.689], [3.668, -12.94, 8.689], [1.834, -7.13, 8.689], [-3.668, -7.13, 8.689], [1.834, -1.957, 8.689], [7.335, -7.13, 8.689], [1.834, -12.303, 8.689], [3.668, -9.716, 8.689], [-1.834, -9.716, 8.689], [3.668, -4.544, 8.689], [-1.834, -4.544, 8.689], [9.169, -4.544, 8.689], [4.574, -5.187, 10.28], [-0.914, -5.177, 10.271], [-0.916, -10.353, 10.265], [10.085, -5.181, 10.274], [4.582, -10.35, 10.278], [0.919, -7.761, 10.281], [6.414, -12.941, 10.259], [0.914, -2.601, 10.268], [6.415, -7.763, 10.264], [0.918, -12.942, 10.276], [4.576, -7.135, 10.279], [-0.917, -7.129, 10.267], [-0.913, -12.3, 10.261], [-0.916, -1.955, 10.273], [4.582, -12.3, 10.271], [0.917, -9.714, 10.265], [-4.583, -9.715, 10.272], [0.921, -4.548, 10.277], [6.412, -9.71, 10.258], [6.409, -4.543, 10.267], [1.81, -5.181, 11.927], [7.332, -10.334, 11.865], [-3.666, -10.358, 11.888], [7.326, -5.161, 11.884], [1.836, -10.352, 11.87], [3.654, -7.77, 11.906], [-1.825, -7.76, 11.883], [3.668, -2.6, 11.861], [9.184, -7.749, 11.909], [3.663, -12.926, 11.89], [1.83, -7.127, 11.893], [-3.647, -7.106, 11.853], [1.848, -1.95, 11.858], [7.359, -7.105, 11.85], [1.834, -12.3, 11.89], [3.663, -9.717, 11.885], [-1.845, -9.705, 11.872], [3.641, -4.541, 11.882], [-1.852, -4.522, 11.854], [9.153, -4.524, 11.866], [0.856, -7.8, 13.431], [6.326, -12.986, 13.291], [0.849, -2.645, 13.368], [6.343, -7.788, 13.323], [0.856, -12.997, 13.43], [0.91, -9.697, 13.417], [-4.594, -9.676, 13.421], [0.869, -4.52, 13.461], [6.409, -9.674, 13.406], [6.39, -4.537, 13.44], [4.616, -5.23, 13.404], [-0.889, -5.21, 13.387], [-0.824, -10.412, 13.336], [10.129, -5.204, 13.396], [4.642, -10.394, 13.434], [4.58, -7.119, 13.452], [-0.919, -7.106, 13.429], [-0.909, -12.281, 13.402], [-0.889, -1.91, 13.459], [4.6, -12.285, 13.448], [8.564, -17.919, 15.319], [9.268, -20.836, 16.255], [12.587, -21.387, 15.544], [4.521, -17.265, 16.165], [6.84, -23.113, 16.226], [9.954, -23.914, 15.828], [13.559, -25.008, 15.362], [6.048, -20.088, 16.218], [4.699, -25.751, 16.495], [7.73, -26.2, 15.319], [11.383, -27.067, 16.526], [3.59, -22.862, 15.713], [11.636, -18.435, 16.53], [9.298, -29.22, 15.603], [1.473, -25.393, 15.874], [6.915, -16.949, 18.806], [8.02, -19.974, 19.161], [11.39, -20.818, 19.0], [14.55, -21.382, 19.269], [5.746, -22.447, 19.114], [9.088, -23.062, 19.162], [12.496, -23.87, 18.185], [4.662, -19.286, 19.3], [3.539, -24.809, 19.325], [6.998, -25.538, 18.799], [10.281, -26.033, 19.353], [2.519, -21.687, 19.211], [4.712, -27.918, 19.289], [8.134, -28.543, 19.132], [11.288, -29.364, 19.039], [8.338, -17.968, 22.059], [9.439, -21.072, 22.059], [12.74, -21.761, 22.059], [5.038, -17.278, 22.059], [7.238, -23.485, 22.059], [10.539, -24.175, 22.059], [13.84, -24.865, 22.059], [6.138, -20.382, 22.059], [5.038, -25.899, 22.059], [8.338, -26.589, 22.059], [11.639, -27.279, 22.059], [3.937, -22.796, 22.059], [11.639, -18.658, 22.059], [9.439, -29.693, 22.059], [1.737, -25.21, 22.059], [6.871, -16.703, 24.817], [7.972, -19.807, 24.817], [11.273, -20.497, 24.817], [14.573, -21.186, 24.817], [5.771, -22.221, 24.817], [9.072, -22.911, 24.817], [12.373, -23.6, 24.817], [4.671, -19.117, 24.817], [3.571, -24.635, 24.817], [6.871, -25.325, 24.817], [10.172, -26.014, 24.817], [2.47, -21.531, 24.817], [4.671, -27.738, 24.817], [7.972, -28.428, 24.817], [11.273, -29.118, 24.817]]}, "notes_on_the_results": {"warnings": ["In every placing that PET-MAD tried, some atom left its layer, so this interface is not abrupt."]}, "run_times": ["search of a film's placings with PET-MAD (180 atoms): 130 s on 16 vCPUs (AMD EPYC).", "r²SCAN+rVV10 relaxation of a slab, 5 runs (60 to 180 atoms): 35 to 449 s each on 16 vCPUs (AMD EPYC).", "r²SCAN+rVV10 levels of a slab (180 atoms): 93 s on 16 vCPUs (AMD EPYC)."]}